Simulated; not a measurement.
{"formula": "K2NaNpF6", "space_group": "P2_1/c", "property": "electric field gradients and quadrupole couplings", "method": {"name": "r²SCAN+U (U = 1 eV on Np)", "program": "dft", "known_error": "In our tests on 74 crystals, none a known magnet or with a U, 83 quadrupole couplings lay typically 10% from the measured ones, but small ones can be far off, and in four salts with nearly degenerate d orbitals Fe's Mössbauer splittings were mostly 1.6 to 3 times too large."}, "notes": ["The gradients are for atoms at rest. Vzz is the tensor's principal value of largest size. A coupling is the size of eQVzz/h, for the isotope's tabulated quadrupole moment Q (Stone, IAEA, INDC(NDS)-0833, 2021). A site's number counts its element's sites in the structure's order.", "Spin–orbit coupling is left out, which can move the gradients at and beside Np. In our tests it moved some heavy elements' by next to nothing, and Bi's in Bi₂Se₃ by over half.", "The gradients are those of the magnetic state, whose order, uneven filling of the orbitals or slight distortion can give a site a gradient or an asymmetry that the structure's symmetry forbids. Where it makes a site's atoms differ, the largest is given. An NQR line leaves out the hyperfine field of that order, which would split it.", "The remaining notes are on the crystal's structure and ground state.", "The ground state's moments on neptunium are the spins alone, without the orbital moments that spin–orbit coupling brings. The real moments on neptunium, and their order, may be quite different, or they may vanish.", "With spin–orbit coupling a gap in r²SCAN+U is usually too narrow, so it needn't be nearer the real one than the gap without.", "r²SCAN+U can choose the wrong magnetic order, or give one to a crystal that really has none."], "caution": "Some of these results are doubtful; see the notes after them.", "values": {"sites": {"K": {"Vzz_1e21_V_per_m2": -1.41, "asymmetry": 0.39, "isotope": "39K", "quadrupole_coupling_size_MHz": 2.06, "highest_NQR_line_MHz": 1.06}, "Na": {"Vzz_1e21_V_per_m2": 0.158, "asymmetry": 0.76, "Vzz_axis": "at 70° to its shortest bond (to F)", "isotope": "23Na", "quadrupole_coupling_size_MHz": 0.396, "highest_NQR_line_MHz": 0.216}, "Np": {"Vzz_1e21_V_per_m2": null}, "F1": {"Vzz_1e21_V_per_m2": 1.02, "asymmetry": 0.83}, "F2": {"Vzz_1e21_V_per_m2": 1.0, "asymmetry": 0.98}, "F3": {"Vzz_1e21_V_per_m2": 1.21, "asymmetry": 0.12}}}, "structure": {"cell": {"a": 6.149, "b": 6.448, "c": 10.701, "beta": 124.69}, "sites": [["K", "4e", 0.2389, 0.0536, 0.7554], ["Na", "2a", 0, 0, 0], ["Np", "2d", 0.5, 0, 0.5], ["F", "4e", 0.1453, 0.2053, 0.4416], ["F", "4e", 0.2538, 0.7028, 0.4513], ["F", "4e", 0.3507, 0.0467, 0.2493]], "relaxed_in": "r²SCAN+U (U = 1 eV on Np)", "starting_structure": "a calculated one from the Alexandria database"}, "ground_state": {"method": "r²SCAN+U", "program": "dft", "energy_above_hull_meV_per_atom": 67, "magnetic_order": "ferromagnetic", "kind_of_order_is_decided_in_this_method": false}, "notes_on_the_results": {"notes": ["In 10²¹ V/m², Vzz comes out as −27.5 (asymmetry 0.36) at Np. That isn't given as a value, since the f shell may be partly filled, and this calculation can't be relied on for which of its orbitals are filled.", "Where the asymmetry is near 1, Vzz's sign and axis say little.", "The remaining notes are on the crystal's structure and ground state.", "The magnetic order is undecided, since the lowest states are too close to rank with confidence.", "The gap depends on the order: in r²SCAN+U and on the same k-points, another state, with opposed spins and no net moment, has a gap that is 0.08 eV wider.", "The electrons with a U may settle in several states, and this is the lowest that a search found in this cell."]}, "run_times": {"this_property": ["r²SCAN+U single point with electric field gradients (20 atoms, 120 k-points, spin-polarised): 82 s on 16 vCPUs (Intel Xeon)."]}}